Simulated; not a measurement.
{"formula": "LaMg3Ag2", "space_group": "P6/mmm", "property": "orbital make-up of the electronic states", "method": {"name": "r²SCAN, with Löwdin's projections of the states", "program": "our DFT code", "known_error": "In our tests on 61 crystals, our DFT code and VASP agreed within 0.05 eV on a centre and 1 point on a share nine times in ten, but another choice of orbitals often changes a share by 10 to 60% of itself, and typically moves a centre by 0.1 eV, or by 0.3 for an early metal's d and 0.7 for a metal's p."}, "notes": ["Our DFT code projects the states on free atoms' orbitals, made orthogonal by Löwdin's method, and our own script averages over energy, so counts and shares are approximate.", "A shell's centre is the mean energy of the middle 80% of its filled states, over all its element's atoms, and its marks are the means around their 10% and 90% points. Its count includes its share of the bonds, so a formally empty shell has one too.", "Energies are from the Fermi level, and states are counted down to −12 eV, or −17 for La 5d. A shell may have gaps between its marks, so its centre is a mean and needn't be a level. Weight in a distant band can pull a mark far out, and the centre too.", "Densities of states are of both spins, and are converged to about 5%, except beside narrow peaks and in dips. Those at the Fermi level are averaged over about 0.1 eV, so beside a steep edge they take in its tail.", "The d shell of La is wide enough to take in part of the neighbours' states, so its weight in the filled states and at the Fermi level can be too high.", "The f shell of La is empty in the free atom, so its count is mixed in from other states, and its weight in the filled states and at the Fermi level depends much on the projection."], "caution": "Some of these results are doubtful; see the notes after them.", "structure": {"cell": {"a": 10.231, "c": 4.62}, "sites": [["La", "1a", 0, 0, 0], ["La", "2d", "1/3", "2/3", 0.5], ["Mg", "3f", 0.5, 0, 0], ["Mg", "6k", 0.2997, 0, 0.5], ["Ag", "6l", 0.1876, 0.3752, 0]], "relaxed_in": "r²SCAN", "starting_structure": "a calculated one from the Alexandria database"}, "values": {"filled_shells": {"La 5d": {"electrons_per_atom": 2.6, "centre_eV": -1.5, "lower_mark_eV": -4.8, "upper_mark_eV": -0.1}, "La 4f": {"electrons_per_atom": 0.1, "centre_eV": -1.19, "lower_mark_eV": -4.8, "upper_mark_eV": -0.1}, "Ag 4d": {"electrons_per_atom": 9.8, "centre_eV": -5.27, "lower_mark_eV": -5.7, "upper_mark_eV": -4.8}}, "states_at_the_fermi_level_per_eV_per_atom": 0.63, "mean_states_per_eV_per_atom_in_ranges_from_the_fermi_level": {"−1.5 to 0 eV": 0.49, "−0.3 to 0 eV": 0.68, "0 to 0.3 eV": 0.45, "0 to 1.5 eV": 0.69}, "shares_at_the_fermi_level_percent": {"La 5d": 44, "La 4f": 3, "Ag 4d": 2, "the rest": 51}, "states_at_the_fermi_level_per_eV_per_atom_of_its_element": {"La 5d": 1.66, "La 4f": 0.13, "Ag 4d": 0.032}}, "ground_state": {"method": "r²SCAN", "program": "our DFT code", "energy_above_hull_meV_per_atom": 0, "magnetic_order": "none"}, "notes_on_the_results": {"notes": ["Within 1.5 eV of the Fermi level the density of states, per eV and atom and averaged over about 0.1 eV, is highest (2.53) at the upper end of that range. Within 1.5 eV of the Fermi level it is lowest (0.35) at −1.45 eV.", "The rest of the states lies in shells that aren't named, such as most elements' outer s, or in no orbital, as between the atoms. At the Fermi level it is so large that the named shells are a poor description. Most metals' empty p shells aren't projected on, so their neighbours' counts and shares take in part of that weight."]}, "run_times": {"this_property": ["Our DFT code, r²SCAN single point with density of states (18 atoms, 128 k-points, 896-point k-mesh for the density of states): 31 s on 16 vCPUs (Intel Xeon)."]}}